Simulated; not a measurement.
{"formula": "GdFe2", "space_group": "Fd-3m", "property": "relaxed structure and ground state", "method": {"name": "optB88-vdW", "program": "VASP 6.6.1", "in_general": "The crystal is relaxed with density functional theory in VASP, a plane-wave PAW code, using optB88-vdW, a nonlocal van der Waals functional, with spin. DFT starts from a learned potential's guess (PET-MAD or PET-OMat) where that lies near the starting structure, and from the starting structure too where the guess goes far. A few collinear magnetic orders are tried wherever a moment survives, and the relaxation keeps the starting symmetry unless such an order lowers it. All this is at 0 K, for perfectly ordered crystals, without zero-point energy, spin–orbit coupling or a Hubbard U. VASP gives the energies, forces and stresses, and our own optimiser moves the atoms and the cell, with the stress corrected for the finite cutoff.", "caveats": ["This functional's exchange is a GGA's, which makes a magnetic insulator's gap far too narrow, or closes it. In our test rev-vdW-DF2 gave NiCl₂ 1.0 eV, where HSE06 gave 4.2."]}, "notes": ["This functional's exchange is a GGA's, which makes a magnetic insulator's gap far too narrow, or closes it. In our test rev-vdW-DF2 gave NiCl₂ 1.0 eV, where HSE06 gave 4.2."], "structure": {"origin_choice": 2, "cell": {"a": 7.254}, "sites": [["Gd", "8a", 0.125, 0.125, 0.125], ["Fe", "16d", 0.5, 0.5, 0.5]], "relaxed_in": "optB88-vdW", "starting_structure": "a calculated one from the Materials Project", "before_relaxation": {"space_group": "Fd-3m", "origin_choice": 2, "cell": {"a": 7.38}, "sites": [["Gd", "8a", 0.125, 0.125, 0.125], ["Fe", "16d", 0.5, 0.5, 0.5]]}}, "values": {"volume_Å3_per_atom": 15.91, "density_g_per_cm3": 9.36, "formation_energy_eV_per_atom": -0.105, "band_gap_eV": 0.0, "magnetic_order": "ferrimagnetic", "net_spin_moment_μB_per_formula_unit": 3.85, "largest_atomic_spin_moment_μB": 7.26}, "notes_on_the_results": {"notes": ["Relaxed GdFe₂: space group Fd-3m, 6 atoms in the primitive cell, 15.91 Å³ per atom, 9.36 g/cm³", "Neighbours: Gd has 12 Fe at 3.01 Å and 4 Gd at 3.14 Å. Fe has 6 Fe at 2.56 Å and 6 Gd at 3.01 Å [icosahedron].", "Formation energy: −0.105 eV per atom, from hcp Gd (space group P6_3/mmc, antiferromagnetic in optB88-vdW, unlike the real metal) and ferromagnetic bcc Fe (space group Im-3m).", "Magnetism: ferrimagnetic, with a net moment of 3.85 μB per formula unit (μ₀M = 0.940 T). Spins are parallel out to 2.56 Å, and opposed in all of the Fe–Gd pairs at 3.01 Å and in none of the Gd–Gd pairs at 3.14 Å. The moments within atomic spheres, whose radii are about 0.4 of each atom's shortest bond and so grow with it, are Gd 7.26, Fe −1.94 μB.", "This is the lowest state found from 17 collinear starts. On the structure relaxed from parallel spins, rougher runs with fewer k-points give the states these energies in meV per Gd or Fe atom, by the share of pairs that are opposed: this order (none of Fe–Fe at 2.56 Å, none of Gd–Gd at 3.14 Å and all of Fe–Gd at 3.01 Å), 0; none of Fe–Fe at 2.56 Å, all of Gd–Gd at 3.14 Å and half of Fe–Gd at 3.01 Å, +45; 1/4 of Fe–Fe at 2.56 Å, 1/4 of Gd–Gd at 3.14 Å and 3/8 of Fe–Gd at 3.01 Å, +96. Some spins of a parallel start turned over by themselves, so there is no relaxed parallel state to compare with. The list leaves out further states, from +101 up.", "Band gap (optB88-vdW): none, so it is a metal. The density of states at the Fermi level, averaged over about 0.1 eV, is 1.25 per eV per atom. Its spin polarisation is 6%, in favour of the majority spin."]}, "run_times": {"this_calculation": ["VASP, optB88-vdW single point, 20 runs (spin-polarised): from 62 s (6 atoms, 4×4×4 k-mesh, light settings) to 54 min (12 atoms, 108 k-points, light settings) on 16 vCPUs, summing to 4.8 h.", "The learned potential PET-OMat, finite-difference Hessian to precondition DFT's relaxation, 2 runs: 8 s (6 atoms) and 11 s (12 atoms) on 4 vCPUs (AMD EPYC).", "VASP, optB88-vdW relaxation, 2 runs (spin-polarised): 9.1 min (6 atoms, 6×6×6 k-mesh, 3 steps) and 82 min (12 atoms, 96 k-points, 4 steps) on 16 vCPUs.", "VASP, optB88-vdW single point with band energies (6 atoms, 8×8×8 k-mesh, bands at 51 k-points, spin-polarised): 5.3 min on 16 vCPUs (AMD EPYC).", "Together these used 102 vCPU-hours."]}}